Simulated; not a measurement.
{"formula": "CaCuSn4", "space_group": "Cmcm", "property": "plasma frequency and Fermi velocity", "method": {"name": "r²SCAN", "program": "The DFT code and BoltzTraP2 26.3.1", "known_error": "In our tests on 28 metals, its plasma frequencies missed the measured ones by 13% in the median and were mostly too high, most of all in the magnets Fe and FeSn, at 1.7 and 2.6 times the measured."}, "notes": ["BoltzTraP2 interpolated the bands from 6062 irreducible k-points. The sums over the Fermi surface are at 300 K, without spin–orbit coupling. The plasma frequency is Drude's, unscreened. All electrons are taken to have one mean free path λ, which isn't calculated. Correlations that make electrons heavier are left out.", "The remaining notes are on the crystal's structure and ground state.", "r²SCAN puts grey tin, the reference for Sn, about 0.1 eV per atom too far below white tin, the metal (against the real difference in Mehl et al., arXiv:2010.07168). So a metal's formation energy can be about 0.1 eV too high for each Sn atom, as our fit to measured intermetallics also finds, with a wide scatter. That changes its energy above the hull only where elemental Sn is a competing phase."], "values": {"plasma_frequency_eV": 5.78, "rms_fermi_velocity_1e5_m_per_s": 9.02, "resistivity_times_mean_free_path_1e-16_ohm_m2": 14.1, "lowest_plasma_frequency_eV": 3.14, "highest_plasma_frequency_eV": 7.5, "resistivity_times_mean_free_path_along_best_axis_1e-16_ohm_m2": 8.88, "resistivity_times_mean_free_path_along_worst_axis_1e-16_ohm_m2": 38.3}, "structure": {"cell": {"a": 4.284, "b": 21.641, "c": 6.486}, "sites": [["Ca", "4c", 0, 0.4014, 0.25], ["Cu", "4c", 0, 0.6944, 0.25], ["Sn", "4a", 0, 0, 0], ["Sn", "4c", 0, 0.5727, 0.25], ["Sn", "8f", 0, 0.1973, 0.5034]], "relaxed_in": "r²SCAN", "starting_structure": "a calculated one from the Alexandria database"}, "ground_state": {"method": "r²SCAN", "program": "dft", "energy_above_hull_meV_per_atom": 86, "magnetic_order": "none"}, "notes_on_the_results": {"notes": ["The plasma frequency is 7.50 eV along c, 5.83 along a and 3.14 along b, with a root mean square of 5.78. On their own k-mesh, these sums have 0.39 states per eV and atom at the Fermi level.", "The resistivity times λ is 8.88 × 10⁻¹⁶ Ω m² along c, 13.6 along a and 38.3 along b, with a harmonic mean of 14.1."]}, "run_times": {"this_property": ["r²SCAN single point with band energies, 15 runs (12 atoms, 162 k-points): from 11 s (bands at 62 k-points) to 96 s (bands at 1,516 k-points) on 16 vCPUs (AMD EPYC), summing to 11 min.", "BoltzTraP2, band interpolation and Boltzmann transport, 5 runs (12 atoms, 7 bands): from 6 s (62 irreducible k-points) to 27 s (2,099 irreducible k-points) on 4 vCPUs (AMD EPYC), summing to 56 s.", "BoltzTraP2, band interpolation and Boltzmann transport (12 atoms, 7 bands, 6,062 irreducible k-points): 2.0 min on 32 vCPUs (AMD EPYC).", "Together these used 4.0 vCPU-hours."]}}